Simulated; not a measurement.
{"formula": "ScOF", "space_group": "P2_1/c", "property": "electric field gradients and quadrupole couplings", "method": {"name": "r²SCAN", "program": "dft", "known_error": "In our tests on 74 crystals, 83 quadrupole couplings of various elements lay typically 10% from the measured ones, and within 25% four times in five, though small ones can be far off."}, "notes": ["The gradients are for atoms at rest. Vzz is the tensor's principal value of largest size. A coupling is the size of eQVzz/h, for the isotope's tabulated quadrupole moment Q (Stone, IAEA, INDC(NDS)-0833, 2021).", "The remaining notes are on the crystal's structure and ground state.", "The gap in r²SCAN is typically 20 to 30% too narrow, by our tests."], "caution": "Some of these results are doubtful; see the notes after them.", "structure": {"cell": {"a": 5.167, "b": 5.146, "c": 5.237, "beta": 99.78}, "sites": [["Sc", "4e", 0.1919, 0.0274, 0.2876], ["O", "4e", 0.0441, 0.7462, 0.5124], ["F", "4e", 0.4424, 0.1725, 0.6597]], "relaxed_in": "r²SCAN", "starting_structure": "a calculated one from the Materials Project"}, "values": {"sites": {"Sc": {"Vzz_1e21_V_per_m2": 2.06, "asymmetry": 0.97, "Vzz_axis": "at 63° to its shortest bond (to O)", "isotope": "45Sc", "quadrupole_coupling_size_MHz": 11.0, "highest_NQR_line_MHz": 2.11}, "O": {"Vzz_1e21_V_per_m2": 0.76, "asymmetry": 0.41, "isotope": "17O", "quadrupole_coupling_size_MHz": 0.47, "highest_NQR_line_MHz": 0.137}, "F": {"Vzz_1e21_V_per_m2": -3.69, "asymmetry": 1.0}}}, "ground_state": {"method": "r²SCAN", "program": "dft", "energy_above_hull_meV_per_atom": 0, "magnetic_order": "none"}, "notes_on_the_results": {"notes": ["Where the asymmetry is near 1, Vzz's sign and axis say little.", "The remaining notes are on the crystal's structure and ground state.", "Learned potentials relaxed some other structures of this formula and put them higher, and DFT didn't calculate them, so one may still be lower."]}, "run_times": {"this_property": ["r²SCAN single point with electric field gradients (12 atoms, 280 k-points): 9 s on 4 vCPUs (AMD EPYC)."]}}